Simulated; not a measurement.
{"formula": "CuPd3O8", "space_group": "C2/m", "property": "refractive index and optical absorption", "method": {"name": "r²SCAN+rVV10 by independent particles, moved to HSE06's gap, without excitons, local fields, phonons or spin–orbit coupling", "program": "dft", "known_error": "We have no test on magnets, and in our tests on 54 other crystals with direct gaps over 1.2 eV, it missed the refractive index measured below the gap by 3% on average."}, "notes": ["The onsets share the error of HSE06's gap. In our tests on nine magnetic oxides of copper, HSE06's gap was always wider than the measured one, by 1.4 eV on average.", "The remaining notes are on the crystal's structure and ground state.", "r²SCAN binds monovalent Cu in oxides too weakly against divalent Cu and the metal, by about 0.1 eV for each Cu atom in our test against measurement. So it makes Cu₂O unstable against CuO and Cu, though the real one is stable.", "Without a U, the gap in r²SCAN+rVV10 of a compound with moments on an open d shell can be several times too narrow.", "r²SCAN+rVV10 can choose the wrong magnetic order, or give one to a crystal that really has none."], "caution": "Some of these results are doubtful; see the notes after them.", "values": {"refractive_index_at_long_wavelengths": 3.46, "electronic_permittivity": 12.0, "refractive_index_at_589_nm": 3.24, "refractive_index_at_589_nm_by_polarisation": {"along a": 2.37, "perpendicular to the ab plane": 3.43, "along b": 3.8}, "birefringence_at_long_wavelengths": 0.771, "birefringence_at_589_nm": 1.429, "abbe_number": null, "onset_of_direct_absorption_at_1_per_μm_eV": 1.08, "onset_above_band_gap_eV": 0.18, "onset_of_direct_absorption_at_10_per_μm_eV": 1.25, "direct_absorption_at_589_nm_per_μm": 20, "efficiency_of_an_ideal_solar_cell_0.5_μm_thick_by_direct_absorption_percent": 24.9}, "structure": {"cell": {"a": 9.162, "b": 5.986, "c": 5.499, "beta": 118.03}, "sites": [["Cu", "2a", 0, 0, 0], ["Pd", "2b", 0, 0.5, 0], ["Pd", "4f", 0.25, 0.25, 0.5], ["O", "4i", 0.2534, 0, 0.2646], ["O", "4i", 0.2568, 0, 0.7455], ["O", "8j", 0.0091, 0.2369, 0.2352]], "relaxed_in": "r²SCAN+rVV10", "starting_structure": "a calculated one from the Alexandria database"}, "ground_state": {"method": "r²SCAN+rVV10", "program": "dft", "energy_above_hull_meV_per_atom": 122, "magnetic_order": "antiferromagnetic"}, "notes_on_the_results": {"notes": ["Every transition is moved up by 0.79 eV, which makes the least direct gap 1.08 eV, as in HSE06. The band gap in HSE06 is 0.90 eV, and without phonons nothing is absorbed between the two.", "The transition across r²SCAN+rVV10's least direct gap is forbidden or nearly so: its Kane energy 2|p|²/m is under 0.01 eV. No transition at that point up to 3.0 eV higher has a mean Kane energy of 1 eV.", "Some polarisation reaches 1 per μm at 1.08 eV, and at 1.22 eV all of them do, a spread of 0.14 eV. The first polarisation lies at 3° from a and the last at 56° from c, 66° apart.", "Up to 8 eV, the mean ε₂, smoothed by 0.1 eV, has peaks of 8.6 at 1.7 eV, 14 at 4.3 eV and 4.7 at 6.9 eV.", "Light of 589 nm lies above the direct gap, so the index there is the real part of a complex one, which we haven't tested and which can change fast with the wavelength. The mean index rises by 0.1339 from 656 to 486 nm, for an Abbe number of 16.8, which doesn't count, since the crystal absorbs at or near those wavelengths.", "Sunlight (AM1.5G) offers 52.1 mA/cm² above the band gap of 0.90 eV, of which a film 500 nm thick on a mirror, with no reflection at its front, absorbs 44.5 by direct transitions. With only the radiative loss of a perfect absorber with that gap, a film's efficiency would be 24.9%. That is as uncertain as the absorption near the edge.", "The shift exceeds the gap that it corrects, so the strength of the absorption near the edge is uncertain. Where that absorption is strong, the index is uncertain too, even at long wavelengths. In a magnet one shift for all transitions is crude, and those within an ion's own shell, which colour many such crystals, are missing. Local fields would lower the index and the absorption most for light polarised perpendicular to its layers. In our tests on four layered semiconductors, that index less the one within the layers was 0.2 to 0.6 too high, so a large birefringence may be half the real one, and a small one many times too small or of the wrong sign.", "The remaining notes are on the crystal's structure and ground state.", "The crystal's relaxation began in space group R-3m with 12 atoms in the primitive cell, and didn't keep that symmetry.", "Against the structure on which the magnetic orders were first compared, the lowest one's relaxation shifts atoms by up to 0.12 Å."]}, "run_times": {"this_property": ["HSE06 single point with band energies, 2 runs (24 atoms, 30 k-points, bands at 6 k-points, spin-polarised): 85 to 95 s each on 16 vCPUs (AMD EPYC).", "PBEsol+U single point, 6 runs (24 atoms, 15 k-points, spin-polarised): 7 to 15 s each on 4 vCPUs (AMD EPYC), summing to 72 s.", "PBEsol+U search for the lowest filling of the orbitals (24 atoms, 15 k-points, spin-polarised, light settings): 16 s on 4 vCPUs (AMD EPYC).", "r²SCAN+rVV10 single point with independent-particle optics (24 atoms, 384 k-points, 214 bands, k·p interpolation between the k-points, spin-polarised): 3.7 min on 16 vCPUs (AMD EPYC).", "r²SCAN+rVV10 single point with independent-particle optics (24 atoms, 384 k-points, 1 k-point for the optics, 58 empty bands, spin-polarised): 2.2 min on 16 vCPUs (AMD EPYC).", "Together these used 2.5 vCPU-hours."]}}